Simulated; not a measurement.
{"formula": "W3Mo", "space_group": "P4/mmm", "property": "vacancy", "of": {"defect": "Mo vacancy", "charge": 0}, "method": {"name": "r²SCAN supercell, relaxed in a fixed cell", "program": "dft", "known_error": "In 25 pure metals the vacancy's energy was 0.3 eV from the measured one on average and up to 1.1 eV off; no alloy or metallic compound was checked, and of magnetic compounds only two oxides, whose O vacancies were 0.3 and 0.9 eV too high."}, "notes": ["It is in a supercell of 48 atoms that repeats every 9.5 Å.", "In the compound the chemical potential of Mo is at most its element's, and wherever it is lower, the vacancy costs less by as much.", "The values leave out spin–orbit coupling."], "structure": {"cell": {"a": 4.475, "c": 3.164}, "sites": [["W", "1a", 0, 0, 0], ["W", "2e", 0, 0.5, 0.5], ["Mo", "1c", 0.5, 0.5, 0]], "relaxed_in": "r²SCAN", "starting_structure": "a calculated one from the Alexandria database"}, "values": {"formation_energy_with_its_atom_put_in_its_element_eV": 3.53, "the_same_with_no_atom_moved_eV": 3.62, "element_as": "bcc Mo (space group Im-3m)", "change_of_net_moment_muB": 0.0}, "ground_state": {"method": "r²SCAN", "program": "dft", "energy_above_hull_meV_per_atom": 3, "magnetic_order": "none"}, "notes_on_the_results": {"notes": ["Relaxing moves the nearest atoms: 12 W by 0.03 Å inwards; 2 Mo by 0.02 Å inwards.", "A learned potential (PET-OMat) gave DFT its first guess, and found no other low minimum by pushing the atoms around this vacancy."]}, "run_times": {"this_property": ["The learned potential PET-OMat, relaxations of a supercell with a vacancy (47 atoms, 1 defect position): 20 s on 16 vCPUs (Intel Xeon).", "r²SCAN relaxation in a fixed cell, 2 runs (3×3×3 k-mesh, 4 steps): 40 s (48 atoms) and 47 s (47 atoms) on 16 vCPUs (AMD EPYC).", "r²SCAN single point, 5 runs: from 20 s (4 atoms, 2,160 k-points) to 2.3 min (47 atoms, 180 k-points) on 16 vCPUs (AMD EPYC), summing to 5.2 min.", "r²SCAN single point (4 atoms, 324 k-points): 7 s on 4 vCPUs (AMD EPYC).", "Together these used 1.9 vCPU-hours.", "Its runs, timed or not, include those on the perfect crystal, but not any shared ones behind its element's energy."]}}